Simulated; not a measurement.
{"series": "interstitial H in a stack of HfO₂/SiO₂ on Si(001), by its depth at interface 3, the second interface of SiO₂ with HfO₂", "what_changes": "its depth, and with it the local bonds and strain, and the potential of any built-in field, which in a glass is an accident of this small cell", "about": "These values are gathered from the members' own records, and the series may have further members that aren't given here. A pair of members is compared in the methods that have both. The methods disagree on it if two put it in opposite orders, each by more than any stated margin, and it's otherwise too close to tell if one is within that margin. Signs are counted likewise. A percentage is null where the mean size is within the margin. Agreement between methods doesn't show that they're right.", "quantities": [{"quantity": "the formation energy of charge 0, in eV, with atoms exchanged with their elements"}, {"quantity": "the level +1/0, in eV over the valence edge of Si", "methods_and_checks": ["Plane-wave PAW DFT, with waves that fade out about a cutoff of 510 eV and end at 561, the one k-point (¼, ¼, ¼) and 0.01 eV of Gaussian smearing. The meta-GGA r²SCAN and the screened hybrid HSE06 each relaxed all the atoms, at a fixed lattice. Each cell is a periodic stack of 200 to 350 atoms or so, and a charge's images are corrected for in a model of layered dielectrics. Each charge has the lowest form that a search found near that site with the charge kept at the defect. Where a level lies outside the stack's gap, one of its charges is only metastable, and may lie several eV over a form that gives its carrier to the bands. A layer's band edges are calculated apart, in the same functional on a k-mesh, and lined up by the potential at its inner atoms. They are the bulk material's, and lack a thin layer's confinement, though a monolayer's are those of the lone sheet. A crystal's have r²SCAN's shift from spin–orbit coupling, which nothing else has, and a glass's lie in the tails of its bands. Against 10 measured levels of dangling bonds at Si and SiC under SiO₂, HSE06 was 0.58 eV off on average (28% of the gap). That failed our check, as it did no better between like cases than predicting no change. On Si its +1/0 levels were on average 0.31 eV too low (28%), and its 0/−1 levels 0.13 eV too high (12%). On SiC those of a C adatom over a second-layer C, which may not be the measured centre, were 2.01 eV too high (62%). Against 46 measured levels of main-group defects in bulk crystals, placed in the middle of such stacks' channels, HSE06 gave a value for 43, and was 0.13 eV off on average (7% of the gap). That missed our marks, but beat predicting no change between like cases. Against 24 measured levels of transition metals placed likewise, HSE06 was 0.18 eV off on average (13% of the gap). That passed our check. Against 9 measured levels in insulators, which are less surely assigned, HSE06 gave a value for 7, and was 0.54 eV off on average (8% of the insulator's calculated gap), mostly too low. That missed our marks, but beat predicting no change between like cases. Against 36 measured valence offsets at insulators, HSE06 was 0.73 eV off on average (36% of their size), mostly too low. That missed our marks, but beat predicting no change between like cases. HSE06's isotropic hyperfine couplings were a median of 22% from 9 measured ones. That missed our marks, but beat predicting no change between like cases."], "members": [{"member": "in charge +1, 4.8 Å into the amorphous HfO₂ from interface 2, the first interface of SiO₂ with HfO₂; in charge 0, 4.8 Å into the amorphous HfO₂ from interface 2, the first interface of SiO₂ with HfO₂ (started beside O193)", "note": "In HSE06 these two charges are never the lowest together. In HSE06's charge 0 the H is no atom or hydride, but still a proton on an anion, and each electron beyond charge +1 lies on the stack's own atoms beside it.", "HSE06": 1.49, "HISS": 1.71, "TASK": 1.28, "r²SCAN": 1.21}, {"member": "in charge +1, 1.2 Å into the amorphous SiO₂ from interface 3, the second interface of SiO₂ with HfO₂; in charge 0, 0.5 Å into the amorphous SiO₂ from interface 4, the lower (001) face of Si under SiO₂ (started beside O223)", "note": "In HSE06 these two charges are never the lowest together. In HSE06's charge 0 the defect's rebonding has left Si9 short of a bond, about 4 Å away and 1.9 Å into the Si from interface 4, the lower (001) face of Si under SiO₂. In charge 0 an unpaired electron is centred there. A carrier on such an atom counts as staying at the defect, but the place given and the model of the images don't follow it there. ", "HSE06": 1.22, "HISS": 1.43, "TASK": 0.75, "r²SCAN": 0.72}], "agreement": {"margin": 0.05, "HISS against HSE06": {"on_each_member's_sign": {"agree": 2, "disagree": 0}, "on_each_pair's_order": {"agree": 1, "disagree": 0}, "mean_difference": 0.215, "mean_absolute_difference_as_percent_of_the_mean_size": 15.9, "mean_absolute_difference_in_changes_between_members_as_percent_of_their_mean_size": 3.7}, "TASK against HSE06": {"on_each_member's_sign": {"agree": 2, "disagree": 0}, "on_each_pair's_order": {"agree": 1, "disagree": 0}, "mean_difference": -0.34, "mean_absolute_difference_as_percent_of_the_mean_size": 25.1, "mean_absolute_difference_in_changes_between_members_as_percent_of_their_mean_size": 96.3}, "r²SCAN against HSE06": {"on_each_member's_sign": {"agree": 2, "disagree": 0}, "on_each_pair's_order": {"agree": 1, "disagree": 0}, "mean_difference": -0.39, "mean_absolute_difference_as_percent_of_the_mean_size": 28.8, "mean_absolute_difference_in_changes_between_members_as_percent_of_their_mean_size": 81.5}}}, {"quantity": "the formation energy of charge +1, in eV, with atoms exchanged with their elements and the Fermi level at the valence edge of Si"}, {"quantity": "the level 0/−1, in eV over the valence edge of Si", "methods_and_checks": ["Plane-wave PAW DFT, with waves that fade out about a cutoff of 510 eV and end at 561, the one k-point (¼, ¼, ¼) and 0.01 eV of Gaussian smearing. The meta-GGA r²SCAN and the screened hybrid HSE06 each relaxed all the atoms, at a fixed lattice. Each cell is a periodic stack of 200 to 350 atoms or so, and a charge's images are corrected for in a model of layered dielectrics. Each charge has the lowest form that a search found near that site with the charge kept at the defect. Where a level lies outside the stack's gap, one of its charges is only metastable, and may lie several eV over a form that gives its carrier to the bands. A layer's band edges are calculated apart, in the same functional on a k-mesh, and lined up by the potential at its inner atoms. They are the bulk material's, and lack a thin layer's confinement, though a monolayer's are those of the lone sheet. A crystal's have r²SCAN's shift from spin–orbit coupling, which nothing else has, and a glass's lie in the tails of its bands. Against 10 measured levels of dangling bonds at Si and SiC under SiO₂, HSE06 was 0.58 eV off on average (28% of the gap). That failed our check, as it did no better between like cases than predicting no change. On Si its +1/0 levels were on average 0.31 eV too low (28%), and its 0/−1 levels 0.13 eV too high (12%). On SiC those of a C adatom over a second-layer C, which may not be the measured centre, were 2.01 eV too high (62%). Against 46 measured levels of main-group defects in bulk crystals, placed in the middle of such stacks' channels, HSE06 gave a value for 43, and was 0.13 eV off on average (7% of the gap). That missed our marks, but beat predicting no change between like cases. Against 24 measured levels of transition metals placed likewise, HSE06 was 0.18 eV off on average (13% of the gap). That passed our check. Against 9 measured levels in insulators, which are less surely assigned, HSE06 gave a value for 7, and was 0.54 eV off on average (8% of the insulator's calculated gap), mostly too low. That missed our marks, but beat predicting no change between like cases. Against 36 measured valence offsets at insulators, HSE06 was 0.73 eV off on average (36% of their size), mostly too low. That missed our marks, but beat predicting no change between like cases. HSE06's isotropic hyperfine couplings were a median of 22% from 9 measured ones. That missed our marks, but beat predicting no change between like cases."], "members": [{"member": "in charge 0, 4.8 Å into the amorphous HfO₂ from interface 2, the first interface of SiO₂ with HfO₂; in charge −1, 4.7 Å into the amorphous HfO₂ from interface 3, the second interface of SiO₂ with HfO₂ (started beside O193)", "note": "In HSE06 these two charges are never the lowest together. In HSE06's charge 0 the H is no atom or hydride, but still a proton on an anion, and each electron beyond charge +1 lies on the stack's own atoms beside it.", "HSE06": -1.1, "HISS": -1.01, "TASK": -1.7, "r²SCAN": -1.4}, {"member": "in charge 0, 0.5 Å into the amorphous SiO₂ from interface 4, the lower (001) face of Si under SiO₂; in charge −1, 2.2 Å into the amorphous SiO₂ from interface 3, the second interface of SiO₂ with HfO₂ (started beside O223)", "note": "In HSE06 these two charges are never the lowest together. In HSE06's charge 0 the defect's rebonding has left Si9 short of a bond, about 4 Å away and 1.9 Å into the Si from interface 4, the lower (001) face of Si under SiO₂. In charge 0 an unpaired electron is centred there. A carrier on such an atom counts as staying at the defect, but the place given and the model of the images don't follow it there. ", "HSE06": -0.23, "HISS": -0.07, "TASK": -0.49, "r²SCAN": -0.39}], "agreement": {"margin": 0.05, "HISS against HSE06": {"on_each_member's_sign": {"agree": 2, "disagree": 0}, "on_each_pair's_order": {"agree": 1, "disagree": 0}, "mean_difference": 0.125, "mean_absolute_difference_as_percent_of_the_mean_size": 18.8, "mean_absolute_difference_in_changes_between_members_as_percent_of_their_mean_size": 8.0}, "TASK against HSE06": {"on_each_member's_sign": {"agree": 2, "disagree": 0}, "on_each_pair's_order": {"agree": 1, "disagree": 0}, "mean_difference": -0.43, "mean_absolute_difference_as_percent_of_the_mean_size": 64.7, "mean_absolute_difference_in_changes_between_members_as_percent_of_their_mean_size": 39.1}, "r²SCAN against HSE06": {"on_each_member's_sign": {"agree": 2, "disagree": 0}, "on_each_pair's_order": {"agree": 1, "disagree": 0}, "mean_difference": -0.23, "mean_absolute_difference_as_percent_of_the_mean_size": 34.6, "mean_absolute_difference_in_changes_between_members_as_percent_of_their_mean_size": 16.1}}}, {"quantity": "the level +1/−1, in eV over the valence edge of Si", "methods_and_checks": ["Plane-wave PAW DFT, with waves that fade out about a cutoff of 510 eV and end at 561, the one k-point (¼, ¼, ¼) and 0.01 eV of Gaussian smearing. The meta-GGA r²SCAN and the screened hybrid HSE06 each relaxed all the atoms, at a fixed lattice. Each cell is a periodic stack of 200 to 350 atoms or so, and a charge's images are corrected for in a model of layered dielectrics. Each charge has the lowest form that a search found near that site with the charge kept at the defect. Where a level lies outside the stack's gap, one of its charges is only metastable, and may lie several eV over a form that gives its carrier to the bands. A layer's band edges are calculated apart, in the same functional on a k-mesh, and lined up by the potential at its inner atoms. They are the bulk material's, and lack a thin layer's confinement, though a monolayer's are those of the lone sheet. A crystal's have r²SCAN's shift from spin–orbit coupling, which nothing else has, and a glass's lie in the tails of its bands. Against 10 measured levels of dangling bonds at Si and SiC under SiO₂, HSE06 was 0.58 eV off on average (28% of the gap). That failed our check, as it did no better between like cases than predicting no change. On Si its +1/0 levels were on average 0.31 eV too low (28%), and its 0/−1 levels 0.13 eV too high (12%). On SiC those of a C adatom over a second-layer C, which may not be the measured centre, were 2.01 eV too high (62%). Against 46 measured levels of main-group defects in bulk crystals, placed in the middle of such stacks' channels, HSE06 gave a value for 43, and was 0.13 eV off on average (7% of the gap). That missed our marks, but beat predicting no change between like cases. Against 24 measured levels of transition metals placed likewise, HSE06 was 0.18 eV off on average (13% of the gap). That passed our check. Against 9 measured levels in insulators, which are less surely assigned, HSE06 gave a value for 7, and was 0.54 eV off on average (8% of the insulator's calculated gap), mostly too low. That missed our marks, but beat predicting no change between like cases. Against 36 measured valence offsets at insulators, HSE06 was 0.73 eV off on average (36% of their size), mostly too low. That missed our marks, but beat predicting no change between like cases. HSE06's isotropic hyperfine couplings were a median of 22% from 9 measured ones. That missed our marks, but beat predicting no change between like cases."], "members": [{"member": "in charge +1, 4.8 Å into the amorphous HfO₂ from interface 2, the first interface of SiO₂ with HfO₂; in charge −1, 4.7 Å into the amorphous HfO₂ from interface 3, the second interface of SiO₂ with HfO₂ (started beside O193)", "note": "In HSE06's charge 0 the H is no atom or hydride, but still a proton on an anion, and each electron beyond charge +1 lies on the stack's own atoms beside it.", "HSE06": 0.2, "HISS": 0.35, "TASK": -0.21, "r²SCAN": -0.09}, {"member": "in charge +1, 2.0 Å into the amorphous HfO₂ from interface 3, the second interface of SiO₂ with HfO₂; in charge −1, 3.3 Å into the amorphous HfO₂ from interface 3, the second interface of SiO₂ with HfO₂ (started beside O226)", "HSE06": 0.42, "HISS": 0.59, "TASK": -0.02, "r²SCAN": 0.08}, {"member": "in charge +1, 2.0 Å into the amorphous HfO₂ from interface 3, the second interface of SiO₂ with HfO₂; in charge −1, 3.3 Å into the amorphous HfO₂ from interface 3, the second interface of SiO₂ with HfO₂ (started beside O184)", "HSE06": 0.41, "HISS": 0.58, "TASK": -0.02, "r²SCAN": 0.07}, {"member": "in charge +1, 1.3 Å into the amorphous HfO₂ from interface 3, the second interface of SiO₂ with HfO₂; in charge −1, 1.8 Å into the amorphous HfO₂ from interface 3, the second interface of SiO₂ with HfO₂ (started beside O159)", "note": "In HSE06 these atoms have left their sites in the clean stack, by up to 1.6 Å: in charge −1, O137. The energies and levels of such a charge include that rearrangement. A cell of twice the area moves HSE06's energy of charge −1 by -0.22 eV, so the values aren't converged to better than that.", "HSE06": 0.4, "HISS": 0.54, "TASK": 0.09, "r²SCAN": 0.12}, {"member": "in charge +1, 1.2 Å into the amorphous SiO₂ from interface 3, the second interface of SiO₂ with HfO₂; in charge −1, 2.2 Å into the amorphous SiO₂ from interface 3, the second interface of SiO₂ with HfO₂ (started beside O223)", "note": "In HSE06's charge 0 the defect's rebonding has left Si9 short of a bond, about 4 Å away and 1.9 Å into the Si from interface 4, the lower (001) face of Si under SiO₂. In charge 0 an unpaired electron is centred there. A carrier on such an atom counts as staying at the defect, but the place given and the model of the images don't follow it there. ", "HSE06": 0.49, "HISS": 0.68, "TASK": 0.13, "r²SCAN": 0.17}, {"member": "in charge +1, 2.8 Å into the amorphous SiO₂ from interface 3, the second interface of SiO₂ with HfO₂; in charge −1, 1.8 Å into the amorphous SiO₂ from interface 3, the second interface of SiO₂ with HfO₂ (started beside O145)", "HSE06": 0.72, "HISS": 0.88, "TASK": 0.17, "r²SCAN": 0.38}, {"member": "in charge +1, 2.8 Å into the amorphous SiO₂ from interface 3, the second interface of SiO₂ with HfO₂; in charge −1, 2.5 Å into the amorphous SiO₂ from interface 3, the second interface of SiO₂ with HfO₂ (started beside O186)", "note": "In HSE06 these atoms have left their sites in the clean stack, by up to 1.7 Å: in charge −1, O276. The energies and levels of such a charge include that rearrangement. In HSE06's charge −1 the defect's rebonding has left Si16 short of a bond, about 5 Å away and 1.7 Å into the Si from interface 4, the lower (001) face of Si under SiO₂. A carrier on such an atom counts as staying at the defect, but the place given and the model of the images don't follow it there. ", "HSE06": 0.67, "TASK": 0.29, "r²SCAN": 0.36}, {"member": "in charge +1, 2.8 Å into the amorphous SiO₂ from interface 3, the second interface of SiO₂ with HfO₂; in charge −1, 1.5 Å into the amorphous SiO₂ from interface 4, the lower (001) face of Si under SiO₂ (started beside O235)", "r²SCAN": 0.49}]}, {"quantity": "the formation energy of charge −1, in eV, with atoms exchanged with their elements and the Fermi level at the valence edge of Si"}]}